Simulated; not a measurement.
{"formula": "Ge(TeO3)2", "space_group": "P2_1/c", "property": "band gap's change with temperature", "method": {"name": "the non-adiabatic theory of Allen, Heine and Cardona, with r²SCAN's electrons and harmonic phonons from displaced atoms in a supercell", "program": "VASP 6.6.1, with our DFT code for the Born charges and the electronic permittivity; UPET 0.3.1 for the learned potentials; phonopy 4.13.0 to test the phonons; and our own scripts for the force constants, the longest polar waves and Fröhlich's estimate", "known_error": "In our tests on tetrahedral group IV, III–V and II–VI semiconductors, 12 slopes near 300 K were typically 12% off measurement, mostly too gentle, and 15 zero-point shifts 40% off (most against the values in Miglio et al., arXiv:2011.12765), mostly too large in size, but other crystals may err far more: in LiH the method missed nearly all of the gap's measured fall from 0 to 300 K."}, "notes": ["Each shift, and each change of the cell, is from the static crystal, whose atoms are at rest. A band edge's shift is positive upward in energy. The edges' wave vectors are the ground state's, and a real or warm crystal may order its valleys otherwise. Excitons, spin–orbit coupling and the phonons' anharmonicity are left out.", "The phonons were calculated in one supercell, of 144 atoms and with one wave vector for its electrons, and interpolated to a mesh of 20×12×8, with a correction for longer polar waves.", "A broadening of the levels by 20 meV leaves the polar phonons' part of the slope unsure by about 20%, and usually too steep.", "With Te, spin–orbit coupling can change an edge and its shift.", "Fröhlich's binding, αħω, is what the field of the polar phonons alone would give a carrier at its band edge, and is only for comparison. Its mass is the square of the mean of √m over directions and over the edge's bands, a polar phonon's energy from the edge.", "A band edge's k is in the reciprocal vectors of the cell that is given.", "The remaining notes are on the crystal's structure and ground state.", "The gap in r²SCAN is typically 20 to 30% too narrow, by our tests."], "caution": "Some of these results are doubtful; see the notes after them.", "values": {"slope_at_300_K_meV_per_K": null, "zero_point_shift_meV": null, "shift_at_300_K_meV": null, "change_from_0_to_300_K_meV": null, "band_gap_at_300_K_in_r²SCAN_eV": null, "by_vibrations_at_a_fixed_lattice": {"slope_at_300_K_meV_per_K": -1.04, "zero_point_shift_meV": -544, "shift_at_300_K_meV": -724}, "valence_edge_at_a_fixed_lattice": {"at": "a point near k = (0, 0.33, 0)", "slope_at_300_K_meV_per_K": 0.46, "zero_point_shift_meV": 242, "shift_at_300_K_meV": 322}, "conduction_edge_at_a_fixed_lattice": {"at": "a point near k = (0.21, 0.03, −0.04)", "slope_at_300_K_meV_per_K": -0.58, "zero_point_shift_meV": -303, "shift_at_300_K_meV": -402}, "frohlich_coupling": {"hole": 4.0, "electron": 3.4}, "frohlich_binding_meV": {"hole": 245, "electron": 203}, "frohlich_mass_m_e": {"hole": 2.9, "electron": 2.0}, "mean_electronic_permittivity": 3.7, "mean_static_permittivity": 8.2, "mean_polar_phonon_meV": 62, "mean_phonon_meV": 48, "rms_displacement_along_one_axis_pm": {"O": {"0 K": 5.8, "300 K": 10.2}, "Ge": {"0 K": 3.6, "300 K": 8.1}, "Te": {"0 K": 3.5, "300 K": 8.7}}}, "structure": {"cell": {"a": 5.249, "b": 7.129, "c": 8.955, "beta": 124.51}, "sites": [["Ge", "2a", 0, 0, 0], ["Te", "4e", 0.3, 0.1565, 0.7804], ["O", "4e", 0.1867, 0.0877, 0.2383], ["O", "4e", 0.2742, 0.7076, 0.588], ["O", "4e", 0.2882, 0.1477, 0.9887]], "relaxed_in": "r²SCAN", "starting_structure": "a measured one from the Crystallography Open Database"}, "ground_state": {"method": "r²SCAN", "program": "our DFT code", "energy_above_hull_meV_per_atom": 0, "band_gap_eV": 4.48, "band_gap_with_spin_orbit_eV": 4.39, "magnetic_order": "none"}, "notes_on_the_results": {"notes": ["The crystal distorts, or has imaginary modes at rest or under a slight strain, in the learned potential PET-OMAD, which relaxes the structure in place of DFT.", "The thermal expansion is left out, since in the learned potential PET-MAD, which relaxes the structure in place of DFT, the crystal's phonons, averaged over its pulls and pushes, have an imaginary mode of 34i cm⁻¹.", "It may be unstable, or turn so under a slight strain, but a potential can also invent such a mode.", "Without the expansion there are no totals, and the values at a fixed lattice aren't those of a real crystal.", "Halving that mesh moves the shifts at 0 and 300 K by 10 and 7 meV, and the slope by 0.02 meV/K.", "In a first supercell, of 72 atoms, a phonon branch came out imaginary or nearly so between the calculated wave vectors, so the run was repeated in one of 144 atoms, whose result this is.", "In the first supercell the gap's shifts at a fixed lattice, at 0 and 300 K, were −543 and −737 meV, with a slope of −1.085 meV/K, and may be far off.", "In VASP's runs for the vibrations, the gap between the wave vectors of the ground state's edges is 4.46 eV before any shift."]}, "run_times": {"this_property": ["Our DFT code, r²SCAN single point (18 atoms, 36 k-points): 9 s on 4 vCPUs (AMD EPYC).", "Our DFT code, r²SCAN DFPT permittivity and Born charges with their ground state (18 atoms, 36 k-points, further k-points of its own for the field's response): 12 s on 16 vCPUs (AMD EPYC).", "The learned potential PET-OMAD, relaxation, and quasi-harmonic phonons in supercells (18-atom unit cell): 2.1 min on 16 vCPUs (AMD EPYC).", "The learned potential PET-MAD, relaxation, and quasi-harmonic phonons in supercells (18-atom unit cell): 2.8 min on 16 vCPUs (AMD EPYC).", "Our DFT code, r²SCAN single point with band energies, 5 runs (18 atoms, 36 k-points): from 8 s (bands at 1 k-point) to 10 s (bands at 5 k-points) on 4 vCPUs (AMD EPYC), summing to 45 s."]}}